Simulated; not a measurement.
{"formula": "AgPt2Se3", "space_group": "P-3m1", "property": "dielectric response", "method": {"name": "r²SCAN perturbation theory, at 0 K", "program": "dft"}, "notes": ["The indices and the reflectance, at normal incidence, hold well below the gap and above the vibrations, and the polarisability is by Clausius and Mossotti's relation. A single permittivity is a mean over directions, and the single index and the reflectance follow from the mean electronic permittivity. The principal indices are listed lowest first, and the birefringence is their spread.", "Tensors have x along a and y in the plane of a and b, and a Born tensor is that of the atom at its site's listed position, with a row for each direction of the field. An element's sites are numbered in the structure's order.", "The listed frequencies are harmonic, at Γ and transverse, with each degenerate set given once. Stability away from Γ wasn't calculated.", "The values leave out spin–orbit coupling.", "The remaining notes are on the crystal's structure and ground state.", "r²SCAN puts Cu's and Ag's filled d levels too high, so such a compound's gap is typically 0.6 to 1.1 eV too narrow, and can close."], "caution": "Some of these results are doubtful; see the notes after them.", "structure": {"cell": {"a": 7.42, "c": 5.248}, "sites": [["Ag", "2d", "1/3", "2/3", 0.3497], ["Pt", "1a", 0, 0, 0], ["Pt", "3e", 0.5, 0, 0], ["Se", "6i", 0.1729, 0.8271, 0.7605]], "relaxed_in": "r²SCAN", "starting_structure": "a calculated one, made by putting other elements into a structure from the Materials Project or the Crystallography Open Database and relaxing it with the learned potential PET-OMat"}, "values": {"static_permittivity": 29.2, "electronic_permittivity": 24.7, "ionic_permittivity": 4.41, "refractive_index": 4.97, "principal_refractive_indices": [3.811, 5.464, 5.464], "birefringence": 1.654, "reflectance_below_the_gap": 0.443, "electronic_polarisability_Å3_per_formula_unit": 26.5, "static_permittivity_tensor": [[35.8, 0, 0], [0, 35.8, 0], [0, 0, 15.8]], "electronic_permittivity_tensor": [[29.9, 0, 0], [0, 29.9, 0], [0, 0, 14.5]], "born_charges_e": [{"site": "Ag", "mean": 1.89, "tensor": [[2.01, 0, 0], [0, 2.01, 0], [0, 0, 1.64]]}, {"site": "Pt1", "mean": 2.33, "tensor": [[3.97, 0, 0], [0, 3.97, 0], [0, 0, -0.96]]}, {"site": "Pt2", "mean": 0.08, "tensor": [[1.49, 0, 0], [0, -0.69, 1.83], [0, 0.8, -0.57]]}, {"site": "Se", "mean": -1.05, "tensor": [[-2.06, 0.92, 0.96], [0.92, -1.0, -0.55], [0.32, -0.18, -0.1]]}], "infrared_active_frequencies_cm-1": [58, 82, 87, 109, 114, 147, 152, 181, 200, 225, 226, 231], "permittivity_that_each_adds": [1.87, 0.28, 0.17, 0.02, 0.35, 0.13, 0.18, 1.13, 0.0, 0.0, 0.25, 0.02], "other_optical_frequencies_cm-1": [79, 100, 102, 146, 177, 184, 196, 205, 214, 235], "highest_polar_longitudinal_frequency_cm-1": 231}, "ground_state": {"method": "r²SCAN", "program": "dft", "energy_above_hull_meV_per_atom": 0, "magnetic_order": "none"}, "notes_on_the_results": {"notes": ["The k-mesh may be coarse for the vibrations. It wasn't refined further, since a small error in their forces would change the static permittivity by under 4%.", "The least direct gap is only 0.34 eV in r²SCAN, whose gaps are usually too narrow, so the electronic permittivity and the figures that grow with it may be too large. In our tests r²SCAN's ε∞ was 7% above measurement in GaAs, but 29% in Cu₂O, whose band edge has d states.", "Of the 4.41 that the ions add to the mean permittivity, 1.87 comes from the vibration at 58 cm⁻¹ (kinetic energy 57% Ag, 31% Pt and 12% Se), 1.13 from that at 181 cm⁻¹ (52% Se and 48% Pt) and 0.35 from that at 114 cm⁻¹ (64% Pt and 26% Ag). The polar vibrations' mean frequency, weighted by what each adds and taken over inverse squares, is 79 cm⁻¹.", "The lowest optical vibration's kinetic energy is 57% Ag, 31% Pt and 12% Se, and the highest one's 67% Se and 33% Pt.", "With so narrow a gap the electronic permittivity can be far off.", "The structure's symmetry forbids piezoelectricity."], "on_the_method": {"known_error": "In our tests against measurements, in r²SCAN, electronic permittivities over 5, in transition metals' compounds, were typically 16% too high (12 crystals), and static ones from 20 to 40 were 16% off (20, mostly measured at room temperature)."}}, "run_times": {"this_property": ["r²SCAN DFPT Γ-point phonons, permittivity and Born charges with their ground state (12 atoms, 175 k-points, 7×7×7 k-mesh for the density and further k-points of its own for the field's response): 2.6 min on 16 vCPUs (AMD EPYC)."]}}